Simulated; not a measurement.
{"formula": "Ag2WSe4", "space_group": "I-42m", "property": "Bader charges", "method": {"name": "r²SCAN+rVV10, with Bader's analysis of the density", "program": "our DFT code", "known_error": "In our tests on over 100 crystals, our DFT code's and VASP's mean charges of an element differed by 0.01 e in the median, and by about 0.3 e at most, in perchlorates, where our DFT code's match a calculation with all the electrons."}, "notes": ["A Bader charge is not an oxidation state: in a salt it's usually smaller, and in an alloy it also counts how the atoms share the space.", "Our own script averages the atoms' charges, and gives any maximum of the density on a bond between two like atoms of a non-metal or metalloid to those atoms.", "The values leave out spin–orbit coupling.", "The remaining notes are on the crystal's structure and ground state.", "r²SCAN+rVV10 puts Cu's and Ag's filled d levels too high, so such a compound's gap is typically 0.6 to 1.1 eV too narrow, and can close."], "structure": {"cell": {"a": 5.991, "c": 10.372}, "sites": [["Ag", "4c", 0, 0.5, 0], ["W", "2a", 0, 0, 0], ["Se", "8i", 0.218, 0.218, 0.1437]], "relaxed_in": "r²SCAN+rVV10", "starting_structure": "a calculated one, made by putting other elements into a structure from the Materials Project or the Crystallography Open Database and relaxing it with the learned potential PET-OMat"}, "values": {"mean_charges_e": {"Ag": 0.29, "W": 1.39, "Se": -0.49}, "mean_basin_volumes_Å3": {"Ag": 22.1, "W": 16.1, "Se": 31.5}}, "ground_state": {"method": "r²SCAN+rVV10", "program": "our DFT code", "energy_above_hull_meV_per_atom": 94, "magnetic_order": "none"}, "run_times": {"this_property": ["Our DFT code, r²SCAN+rVV10 single point with Bader charges (7 atoms, 200 k-points): 24 s on 4 vCPUs (AMD EPYC)."]}}